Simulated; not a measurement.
{"formula": "Mg3HfFe8", "space_group": "R3m", "property": "Bader charges", "method": {"name": "r²SCAN, with Bader's analysis of the density", "program": "our DFT code", "known_error": "In our tests on over 100 crystals, our DFT code's and VASP's mean charges of an element differed by 0.01 e in the median, and by about 0.3 e at most, in perchlorates, where our DFT code's match a calculation with all the electrons."}, "notes": ["Sites are numbered by element in the order of the structure's list, and are given only where an element's atoms differ by 0.05 e or more.", "A Bader charge is not an oxidation state: in a salt it's usually smaller, and in an alloy it also counts how the atoms share the space.", "Our own script averages the atoms' charges, and gives any maximum of the density on a bond between two like atoms of a non-metal or metalloid to those atoms.", "Electrons between the atoms, as in an electride, count as an atom's unless the density has a maximum there.", "The values leave out spin–orbit coupling.", "The remaining notes are on the crystal's structure and ground state.", "r²SCAN puts the magnetic metals Cr, Fe and Co too low in energy beside many of their compounds, so one that has been made can seem unstable, most of all where that element is among its competing phases.", "r²SCAN can give a metal moments that are too large, or that the real one lacks, and can choose the wrong order."], "structure": {"cell": {"a": 4.956, "c": 24.304}, "sites": [["Mg", "3a", 0, 0, 0], ["Mg", "3a", 0, 0, 0.1246], ["Mg", "3a", 0, 0, 0.4978], ["Hf", "3a", 0, 0, 0.6232], ["Fe", "3a", 0, 0, 0.3107], ["Fe", "3a", 0, 0, 0.8118], ["Fe", "9b", 0.1661, 0.8339, 0.8952], ["Fe", "9b", 0.1676, 0.8324, 0.3944]], "relaxed_in": "r²SCAN", "starting_structure": "a calculated one from the Alexandria database"}, "values": {"mean_charges_e": {"Mg": 1.56, "Hf": 1.26, "Fe": -0.74}, "charges_of_unlike_sites_e": {"Fe1": -0.65, "Fe2": -0.81, "Fe3": -0.72, "Fe4": -0.76}, "mean_basin_volumes_Å3": {"Mg": 5.8, "Hf": 15.6, "Fe": 17.4}}, "ground_state": {"method": "r²SCAN", "program": "our DFT code", "energy_above_hull_meV_per_atom": 123, "magnetic_order": "ferrimagnetic"}, "run_times": {"this_property": ["Our DFT code, r²SCAN single point with Bader charges (12 atoms, 512 k-points, spin-polarised): 77 s on 16 vCPUs (Intel Xeon)."]}}